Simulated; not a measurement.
{"film": "CoAl", "face": "CoAl(110)", "precursor": "Co(iPr-dad)2", "co_reactants": ["AlH(CH3)2"], "abbreviations": {"iPr-dad": "1,4-diisopropyl-1,4-diazabutadiene, C8H16N2"}, "about": "A calculated cycle of thermal atomic layer deposition (ALD), in growth on one face of the film itself, so it says nothing of nucleation on another material. Its values are calculated, and use a measurement only where they say so. The precursor and the process may never have been tried, and volatility wasn't calculated. * marks an adsorbed species, (g) a gas and (s) a solid. Formulas show which atoms are joined, and no multiple bonds.", "caveat": "In rev-vdW-DF2's tests of this slab with Cl, CO and an adatom, a finer k-mesh than the energies' moved an energy of adsorption by up to 0.02 eV (0.8%), a wider cell (where the site was the same) by 0.006 eV (0.3%), and more held layers by 0.04 eV (1.9%), where the percentages are of those energies' mean size. The clean slab has no moment in rev-vdW-DF2, but r²SCAN+rVV10 has a magnetic state that is 41 meV an atom lower, which isn't used.", "series": ["Thermal ALD on CoAl(110) with AlH(CH3)2, in which the metal's precursor changes", "Thermal ALD on CoAl(110) from Co(iPr-dad)2, in which the co-reactant changes", "Thermal ALD from Co(iPr-dad)2 and AlH(CH3)2, in which the film or its face changes"], "conditions": "Co(iPr-dad)2 at 10 Pa for 2 s, then AlH(CH3)2 at 100 Pa for 10 s, each followed by 5 s in vacuum. Single AlH(CH3)2 units are in equilibrium with larger molecules, which are taken to land as such units with no barrier.", "method": {"slab": "The slab was cut from the crystal at rev-vdW-DF2's lattice (a = 2.839 Å), and is 6.2 Å thick, with its lowest 50% of atoms held and Al and Co outermost. It's the face that NiAl and RhAl have lowest in rev-vdW-DF2, and its surface energy is 5% above that of CoAl's own lowest, (210), at the middle of the film's range of chemical potentials.", "dft": "Plane-wave PAW DFT in our DFT code. Each adsorbed fragment and each step was calculated alone on a slab about 11 to 14 Å wide. Learned potentials proposed poses and paths, and rev-vdW-DF2 gave the structures and the adsorbates' harmonic vibrations. r²SCAN+rVV10, optB88-vdW and RPBE are single points on those. optB88-vdW is close kin to rev-vdW-DF2, so their agreement shows little. RPBE has no dispersion, and can leave a molecule unbound on those structures, which acts as a false barrier to its landing, so its kinetics means little for bulky precursors. r²SCAN+rVV10 would make this slab a magnet, so for states with a moment it ran without spin, and rev-vdW-DF2's change with spin was added. ", "network": "The steps were listed by rule: the loss of each ligand, the scissions of small fragments, chosen transfers of H and of ligands, and the ways to volatile products. A step outside that list may be faster. A metal complex or silane that any of our cycles doses is taken only in the pose in which it lands, even where a step makes it on the face. Some have a form that is lower by 0.2 to about 2 eV, so such a step can be far too slow. A larger ligand breaks down only by the one or two routes that a rough search with the learned potential PET-MAD found easiest, and takes H in one order. That choice matters: for one Ru precursor, adding other cycles' carbon fragments cut the growth 7 to 600 times, and the precursor's own deposition thousands of times. The co-reactant by itself runs on all this cycle's steps, which depend on the precursor's ligands, so its own deposit, and whether growth counts as self-limited, can differ greatly between cycles on one face.", "rates": "Harmonic transition-state theory, on the adsorbates' own modes less a saddle's lowest, with those under 50 cm⁻¹ raised to that, and ideal gases with their full entropy. There's no tunnelling, and equivalent paths count once. Diffusion and a molecule's landing in its adsorbed state are assumed to have no barrier. An atom joins or leaves a solid, with no barrier, as a bare adatom. On a flat face a lone one usually lies well above the solid, so the last ligand may leave more easily at a real step or island. A metal atom can also do so with one of the face's O, as at a kink, and in a further run with one halogen. Either can give etching, which may or may not be real. Where DFT's layers of a compound film's own elements, or of Al or Zn, gather into islands, atoms also pass straight between those and the solids, which can speed etching as well as growth, though a step's values are a lone adatom's. Other atoms first have to leave theirs.", "simulation": "Our own mean-field rate equations, with 15 sites a nm² and nothing fitted to measurements, ran from the clean face for up to 100 cycles. Residues can go on building up for thousands, so even a growth that isn't marked as still changing may later fall, or stop. By-products never return, one with a metal, Si or B but no C or H leaves no faster than its vapour pressure in that functional allows (where it isn't also a reactant, and the calculated solids and 100 Pa of O2 can make it up; RPBE's is often many powers of ten above the others', and can give false etching), and the face keeps its structure. In a cycle, residues stay on top and block the face, and a solid that their chemical potentials favour is only noted. The precursor was also run by itself, on the steps that all its cycles on this face share, and once more with its metal's carbides, nitrides, oxides and phosphides free to grow and one atomic layer of the film within reach. Any carbon of its own can also become graphite, with no barrier, in a third such run, and in no other. In those three its own O, and its N except on a nitride, are crowded as its other fragments are. No other solid has a surface of its own, so the model can miss the growth of an oxide that ends a real window. The cycles ended sooner only where they repeated exactly, or were very slow to integrate. Any others are marked as still changing if their deposit varied by over 5% plus 0.005 atoms a nm² in the last 30, unless they swing. A swing's mean can depend on the time steps. The metal and each calculated compound of the film's two elements can grow, with no barrier to nucleation or to mixing, though a bare metal atom reaches a compound only through its pure solid, and one atomic layer of the earlier film can react in each cycle, or in the whole of a reactant's run by itself. Many windows rest on that depth. Bare foreign adatoms that are under 1e-20 a site name no solid, unless the face also holds islands of them, or bare carbon chains.", "crowding": "A fragment's binding weakens as in DFT's layers of it, or of one with the same two or more atoms other than H, and steeply beyond the densest, which a small cell can make too sharp for a large ligand. Any other, and NH3, is raised by the layer's spreading pressure times its van der Waals footprint, and if it's volatile by at most its binding. Any attraction in DFT's layers is left out, unless single atoms gather into islands. A gas with a calculated vapour pressure counts as volatile above 1e-4 Pa, a sharp switch that can itself start or stop the growth. Only this cycle's own layers lend their curves, so another cycle on this face may crowd the same fragment differently. A molecule that may lie on top of the layer takes almost no room, so one that evaporates slowly can pile up past a layer. A metal complex's saddle is raised as its reactants are, and any other by the mean of its two sides. There are no hydrogen bonds between unlike species, so NH3 and H2O are hindered too much. In 5678 of our rev-vdW-DF2 calculations of a fragment or a saddle in a layer of another, made after this rule was chosen, the mean rise was 0.52 eV, and 0.80 eV by this rule, whose mean error was 0.50 eV (77% of the rises' mean size). 40% of those layers were of O, CO, Cl or F, and 75% on pure metals. A full layer can jam, since a step's products need their whole size in it, which can give a false lack of growth. Growth can be very sensitive to those sizes: making one residue 7% smaller cut one cycle's a hundredfold, and giving fragments that differ only in H their own sizes, in place of one, moved some onsets by over 200 K, in several functionals alike. The model also assumes that H crowds only H, that bare metal atoms crowd only each other, that a co-reactant's own O, N, halogen, Si, B, Al or Zn species crowd only each other (but for O beside a halide or oxide precursor), and that all the rest crowd each other. In DFT's layers those groups do crowd each other. The assumption stands in for a real layer's defects and for reactions on top of it, so the groups' amounts can add up to more than a real face holds. One further run has a single group. Where a layer was calculated in two cells, and its lone fragment binds more strongly in the wider one than in the narrower, that gain is left out, as is any smaller repulsion."}, "checks_against_measurements": ["This model missed our pass mark against published processes (70% of each outcome right, and temperatures within 50 K, better than guessing their median and 75% in order). So did an earlier version, whose cases guided its changes. It ran at its own doses, on flat faces, and is fitted to no case, but wasn't built blind to any. Growth counted, self-limited or not, at any temperature that the paper tried, unless one foreign solid stayed favoured. The figures are rev-vdW-DF2's. Its new cases are too few for a pass. Of 6 processes that grew the metal, it grew it in 3, but all of those are just old cases with one more dose. In 6 that grew an oxide or a nitride, it grew no metal, but nothing else either. For 7 precursors, its temperatures of decomposition were a mean 219 K from the published ones (42% of the absolute temperature; +162 K with its sign), or 120 K (23%; +40 K) if their carbon can become graphite, against 85 K for guessing their median. Many of the published ones are only upper bounds, and one is disputed. On the old cases, which are no test of the changes, it grew the metal in 19 of the 24 that did (RPBE in 4, and rev-vdW-DF2 in 2 if every adsorbate crowds every other), and wrongly in 3 of the 11 that didn't. It was off by 78 K (16%; +58 K) in 18 lowest reported temperatures of growth, against 47 K for guessing, and by 267 K (50%; +255 K) in 8 of decomposition, or 126 K (24%; +37 K) with graphite, against 86 K. Temperatures outside 50 to 650 °C count as those ends, and without graphite 9 of the 15 precursors didn't decompose below 650 °C. Most of the processes that grew the metal burn the ligands of Ru, Rh or Ir, and none confirms the model's growth from a chloride, or of a silicide or an aluminide.", "Against the tabulated enthalpies of 26 whole reactions of 12 precursors (halides, carbonyls and RuO₄), for each molecule of precursor, the mean absolute error was 1.57 eV (47% of the mean size) in rev-vdW-DF2, 1.59 (47%) in r²SCAN+rVV10, 1.94 (57%) in optB88-vdW and 1.76 (52%) in RPBE. Every one was too far uphill in every method, so the methods' spread doesn't show this error. VASP repeated three of them in all but RPBE, and was a further 0.05 to 0.36 eV uphill (2% to 13% of the error). In rev-vdW-DF2, 93 differences between them of over 0.3 eV (5.1 on average) were 15% off, and 95% had the right sign. So rev-vdW-DF2 missed our pass mark (0.5 eV and 15%). For 3 that burn two precursors' ligands, the mean absolute error was 5.53 eV (8.9% of the mean size) in rev-vdW-DF2, 4.46 (7.1%) in r²SCAN+rVV10, 5.67 (9.1%) in optB88-vdW and 4.88 (7.8%) in RPBE. So rev-vdW-DF2 missed our pass mark (the same).", "Against 15 barriers of small molecules on Ru, Rh, Ir and NiAl, derived from measurements (three are those of functionals that match molecular beams, one of them RPBE), the mean absolute error was 0.41 eV (46% of the mean size) in rev-vdW-DF2, 0.50 (55%) in r²SCAN+rVV10, 0.35 (39%) in optB88-vdW and 0.16 (18%) in RPBE. On average rev-vdW-DF2 put the 7 from the gas 0.56 eV (77%) too low, the 5 splittings on the surface 0.29 eV (31%) too low and the 3 recombinations 0.28 eV (22%) too high. In rev-vdW-DF2, 29 differences between them of over 0.2 eV (0.87 on average) were 58% off, and 86% had the right sign. So rev-vdW-DF2 missed our pass mark (0.2 eV and 25%, with differences under 50% off and 85% right in sign). RPBE met it. Trends between faces are barely tested. No measured case had a halogen, a precursor or a large ligand, or was on Mo or a silicide.", "Against 9 binding energies of H, O and small molecules on Ru, Rh and Ir, derived from measurements, the mean absolute error was 0.33 eV (29% of the mean size) in rev-vdW-DF2, 0.49 (43%) in r²SCAN+rVV10, 0.33 (29%) in optB88-vdW and 0.29 (25%) in RPBE. In rev-vdW-DF2, all of them were too strong. RPBE's error is mostly that of NH₃ and two alkanes, which it binds too weakly or not at all. In rev-vdW-DF2, 7 differences between them of over 0.2 eV (0.61 on average) were 25% off, and 100% had the right sign. So rev-vdW-DF2 missed our pass mark (0.2 eV and 25%, with differences under 50% off and 85% right in sign). Trends between faces are barely tested. No measured case had a halogen, a precursor or a large ligand, or was on Mo or a compound."], "this_network": {"fragments": 75, "steps": {"with a saddle": 104, "with no saddle on their lowest proposed path": 3, "with an estimated top": 1}, "layers": 15}, "how_steps_are_given": "Each functional's list is the reaction energy and the barrier (electronic, in eV), and log10 of the rate constant per second at 200, 300 and 400 °C. All are for the bare face, and count from reactants that lie apart, so crowding changes them. A rate is the constant times each reactant's coverage, and a landing's is for one site at its dose's pressure. The bonds and the prefactor are rev-vdW-DF2's, and the prefactor goes with the electronic barrier at 300 °C. The lists of fastest steps rank only scissions, chosen transfers and desorption, and not additions or most other reverse steps, which may be faster.", "cycle": {"simulation": "rev-vdW-DF2's at 400 °C", "outcome": "no growth of CoAl, with solid C favoured", "route": "A closed route for one unit of film, which doesn't run at any useful rate. It's pieced together from the commonest steps in any of that simulation's cycles, with a preference for taking up a co-reactant and for ordinary by-products.", "net": {"reaction": "Co(iPr-dad)2(g) + AlH(CH3)2(g) → CoAl(s) + 14/3 CH3CCH(g) + 4 HCN(g) + 49/6 H2(g)", "electronic energy, and free energy at 200, 300 and 400 °C with each gas at 1 bar, in eV": {"rev-vdW-DF2": [16.38, 3.82, 1.67, -0.49], "r²SCAN+rVV10": [18.23, 5.68, 3.53], "optB88-vdW": [16.18, 3.63, 1.48, -0.68], "RPBE": [13.43, 0.88, -1.27, -3.43]}, "by_other_methods": {"about": "Enthalpy at 298 K, partly from measurement. The gases and the solid's free atoms are in each method, in Gaussians, with rev-vdW-DF2's vibrations. The atoms condense by their elements' measured enthalpies of sublimation (CRC Handbook, 2000), and a compound forms from its elements in rev-vdW-DF2. It has no spin–orbit coupling, whose lowering of a heavy atom would put deposition further downhill. No rate or simulation uses it. Against the tabulated enthalpies of 12 reductions of gaseous halides and oxides by H₂, the mean absolute error was 0.46 eV (20% of the mean size) in ωB97M-V, 0.55 (23%) in ωB97M(2) and 0.35 (15%) in CCSD(T). So ωB97M-V missed our pass mark (0.5 eV and 15%). On the 26 reactions by which the slabs' methods were checked, the mean absolute error was 0.72 eV (21% of the mean size) in ωB97M-V, 0.85 (25%) in ωB97M(2) and 0.32 (9.4%) in CCSD(T). On the 3 that burn ligands, the mean absolute error was 1.68 eV (2.7% of the mean size) in ωB97M-V, 1.68 (2.7%) in ωB97M(2) and 0.32 (2.1%) in CCSD(T) (on the 1 that gave a value). No scored case had Rh or Ir. The double hybrid ωB97M(2) can break down on Ni and Co complexes: it gives 4.0 eV for Ni(CO)4 → Ni + 4 CO, over twice CCSD(T)'s 1.9. No scored case had Co.", "enthalpy_at_25_°C_eV": {"ωB97M-V": 13.98, "ωB97M(2)": 13.84}}}, "doses": [{"dose": "Co(iPr-dad)2", "sum": "Co(iPr-dad)2(g) + 44/9 Al* → CoAl(s) + 35/9 Al(CH3)* + 4 HCN(g) + 2.704 CCC* + 49/6 H2(g)", "steps": [{"step": "Co(iPr-dad)2(g) → Co(iPr-dad)2*", "rev-vdW-DF2": [-2.33, 0.0, 3.6, 3.6, 3.6], "r²SCAN+rVV10": [-2.47, 0.0, 3.6, 3.6, 3.6], "optB88-vdW": [-2.32, 0.0, 3.6, 3.6, 3.6], "RPBE": [1.42, 1.42, -21.8, -19.1, -17.1]}, {"step": "Co(iPr-dad)2* → Co(CH3CH(CH3)NCHCHNC(CH3)CH3)(iPr-dad)* + H*", "rev-vdW-DF2": [-1.91, 0.41, 10.1, 10.6, 11.0], "r²SCAN+rVV10": [-1.88, 0.56, 8.5, 9.3, 9.9], "optB88-vdW": [-1.72, 0.46, 9.5, 10.2, 10.6], "RPBE": [-1.75, 0.22, 12.1, 12.3, 12.5], "bonds_at_the_saddle": "C–H 1.57 Å", "log10_prefactor": 14.2}, {"step": "Co(CH3CH(CH3)NCHCHNC(CH3)CH3)(iPr-dad)* → Co(iPr-dad)* + CH3CH(CH3)NCHCHNC(CH3)CH3*", "rev-vdW-DF2": [-0.4, 1.08, 1.9, 3.9, 5.3], "r²SCAN+rVV10": [2.1, 4.1, 5.4], "optB88-vdW": [-0.24, 0.96, 3.2, 4.9, 6.2], "RPBE": [-0.65, 0.57, 7.3, 8.3, 9.1], "bonds_at_the_saddle": "Co–N 2.74 Å", "log10_prefactor": 13.4}, {"step": "Co(iPr-dad)* → Co(CH3CH(CH3)NCHCHNC(CH3)CH3)* + H*", "rev-vdW-DF2": [-0.33, 0.12, 12.5, 12.6, 12.6], "r²SCAN+rVV10": [-0.38, 0.09, 12.7, 12.8, 12.8], "optB88-vdW": [-0.3, 0.15, 12.2, 12.3, 12.4], "RPBE": [-0.41, 0.2, 11.6, 11.8, 12.0], "bonds_at_the_saddle": "C–H 1.57 Å", "log10_prefactor": 13.6}, {"step": "Co(CH3CH(CH3)NCHCHNC(CH3)CH3)* → Co* + CH3CH(CH3)NCHCHNC(CH3)CH3*", "rev-vdW-DF2": [-0.3, 1.08, 1.7, 3.6, 5.0], "r²SCAN+rVV10": [-0.03, -0.5, 1.8, 3.4], "optB88-vdW": [-0.23, 1.02, 2.2, 4.1, 5.4], "RPBE": [-0.1, 1.16, 0.7, 2.8, 4.3], "bonds_at_the_saddle": "Co–N 2.67 Å", "log10_prefactor": 13.1}, {"step": "CH3CH(CH3)NCHCHNC(CH3)CH3* → CH3CH(CH3)NCHCHNC(CH2)CH3* + H*", "times": "2", "rev-vdW-DF2": [-0.7, 0.77, 7.0, 8.2, 9.0], "r²SCAN+rVV10": [-0.87, 0.71, 7.7, 8.8, 9.5], "optB88-vdW": [-0.6, 0.78, 7.0, 8.2, 9.0], "RPBE": [-0.46, 0.8, 6.7, 7.9, 8.8], "bonds_at_the_saddle": "C–H 1.53 Å", "log10_prefactor": 15.0}, {"step": "CH3CH(CH3)NCHCHNC(CH2)CH3* → CH3CH(CH3)NCHCHNC(CH)CH3* + H*", "times": "2", "rev-vdW-DF2": [-0.27, 0.25, 11.5, 11.9, 12.1], "r²SCAN+rVV10": [-0.28, 0.25, 11.6, 11.9, 12.1], "optB88-vdW": [-0.26, 0.28, 11.3, 11.7, 11.9], "RPBE": [-0.26, 0.28, 11.2, 11.6, 11.9], "bonds_at_the_saddle": "C–H 1.67 Å", "log10_prefactor": 14.1}, {"step": "CH3CH(CH3)NCHCHNC(CH)CH3* → CH3CH(CH3)NCCHNC(CH)CH3* + H*", "times": "2", "rev-vdW-DF2": [-0.47, 0.8, 5.8, 7.1, 8.0], "r²SCAN+rVV10": [-0.56, 0.73, 6.5, 7.7, 8.6], "optB88-vdW": [-0.42, 0.81, 5.7, 7.0, 8.0], "RPBE": [-0.47, 0.73, 6.5, 7.7, 8.5], "bonds_at_the_saddle": "C–H 1.46 Å", "log10_prefactor": 14.1}, {"step": "CH3CH(CH3)NCCHNC(CH)CH3* → CH3CH(CH3)NCCHNC(C)CH3* + H*", "times": "2", "rev-vdW-DF2": [-0.05, 0.73, 6.8, 7.9, 8.8], "r²SCAN+rVV10": [-0.08, 0.77, 6.4, 7.6, 8.5], "optB88-vdW": [0.01, 0.76, 6.5, 7.7, 8.5], "RPBE": [0.0, 0.85, 5.5, 6.8, 7.8], "bonds_at_the_saddle": "C–H 1.54 Å", "log10_prefactor": 14.3}, {"step": "CH3CH(CH3)NCCHNC(C)CH3* → CH3CH(CH3)NCCHN* + CH3CC*", "times": "2", "rev-vdW-DF2": [0.05, 0.82, 5.1, 6.6, 7.6], "r²SCAN+rVV10": [-0.24, 0.73, 6.2, 7.5, 8.4], "optB88-vdW": [0.03, 0.85, 4.9, 6.4, 7.5], "RPBE": [-0.12, 0.91, 4.2, 5.9, 7.0], "bonds_at_the_saddle": "C–N 1.79 Å", "log10_prefactor": 13.9}, {"step": "CH3CH(CH3)NCCHN* → CH3C(CH3)NCCHN* + H*", "times": "2", "rev-vdW-DF2": [-0.55, 0.79, 6.1, 7.3, 8.1], "r²SCAN+rVV10": [-0.52, 0.88, 5.2, 6.5, 7.5], "optB88-vdW": [-0.48, 0.81, 5.9, 7.1, 7.9], "RPBE": [-0.5, 1.0, 3.9, 5.5, 6.6], "bonds_at_the_saddle": "C–H 1.45 Å", "log10_prefactor": 14.2}, {"step": "CH3C(CH3)NCCHN* → CH3C(CH2)NCCHN* + H*", "times": "2", "rev-vdW-DF2": [-0.21, 0.87, 5.1, 6.5, 7.4], "r²SCAN+rVV10": [-0.38, 0.82, 5.6, 6.9, 7.7], "optB88-vdW": [-0.04, 0.94, 4.3, 5.8, 6.8], "RPBE": [0.36, 1.17, 1.9, 3.8, 5.1], "bonds_at_the_saddle": "C–H 1.52 Å", "log10_prefactor": 14.1}, {"step": "CH3C(CH2)NCCHN* → CH3C(CH)NCCHN* + H*", "times": "2", "rev-vdW-DF2": [-0.33, 0.25, 11.6, 12.0, 12.2], "r²SCAN+rVV10": [-0.44, 0.24, 11.7, 12.0, 12.2], "optB88-vdW": [-0.32, 0.28, 11.3, 11.7, 12.0], "RPBE": [-0.43, 0.27, 11.3, 11.7, 12.0], "bonds_at_the_saddle": "C–H 1.67 Å", "log10_prefactor": 14.1}, {"step": "CH3C(CH)NCCHN* → CH3C(C)NCCHN* + H*", "times": "2", "rev-vdW-DF2": [-0.3, 0.32, 11.8, 12.3, 12.6], "r²SCAN+rVV10": [-0.19, 10.4, 11.1, 11.6], "optB88-vdW": [-0.28, 0.36, 11.4, 11.9, 12.3], "RPBE": [-0.43, 0.2, 13.0, 13.1, 13.1], "bonds_at_the_saddle": "C–H 1.57 Å", "log10_prefactor": 15.1}, {"step": "CH3C(C)NCCHN* → CH3C(C)NC* + HCN*", "times": "2", "rev-vdW-DF2": [-0.44, 0.8, 3.0, 4.6], "r²SCAN+rVV10": [-0.6, 0.8, 3.1, 4.7], "optB88-vdW": [-0.35, 1.38, -0.2, 2.2, 3.9], "RPBE": [-0.53, 1.17, 2.0, 4.1, 5.5], "bonds_at_the_saddle": "C–C 1.81 Å", "log10_prefactor": 14.3}, {"step": "CH3C(C)NC* → CH3CC* + CN*", "times": "2", "rev-vdW-DF2": [-0.17, 0.79, 4.5, 5.9, 7.0], "r²SCAN+rVV10": [-0.48, 0.59, 6.5, 7.6, 8.4], "optB88-vdW": [-0.21, 0.75, 4.9, 6.3, 7.2], "RPBE": [-0.03, 0.92, 3.1, 4.8, 6.0], "bonds_at_the_saddle": "N–C 1.89 Å", "log10_prefactor": 12.8}, {"step": "CH3CC* → CH2CC* + H*", "times": "4", "rev-vdW-DF2": [0.12, 0.99, 3.4, 4.9, 6.0], "r²SCAN+rVV10": [0.1, 1.0, 3.2, 4.8, 5.9], "optB88-vdW": [0.16, 1.05, 2.7, 4.4, 5.5], "RPBE": [0.19, 1.15, 1.6, 3.5, 4.8], "bonds_at_the_saddle": "C–H 1.59 Å", "log10_prefactor": 13.6}, {"step": "CH2CC* → CHCC* + H*", "times": "4", "rev-vdW-DF2": [0.03, 0.83, 4.7, 6.0, 6.9], "r²SCAN+rVV10": [-0.09, 0.77, 5.3, 6.5, 7.3], "optB88-vdW": [0.1, 0.95, 3.4, 4.9, 6.0], "RPBE": [0.39, 1.12, 1.5, 3.3, 4.6], "bonds_at_the_saddle": "C–H 1.62 Å", "log10_prefactor": 13.2}, {"step": "CHCC* → CCC* + H*", "times": "4", "rev-vdW-DF2": [-0.13, 0.68, 7.2, 8.2, 9.0], "r²SCAN+rVV10": [-0.19, 0.71, 6.8, 7.9, 8.7], "optB88-vdW": [-0.05, 0.75, 6.4, 7.6, 8.5], "RPBE": [-0.15, 0.69, 7.1, 8.1, 8.9], "bonds_at_the_saddle": "C–H 1.68 Å", "log10_prefactor": 14.2}, {"step": "CCC* → C2* + C*", "times": "1.296", "rev-vdW-DF2": [-0.07, 1.19, 0.1, 2.3, 3.8], "r²SCAN+rVV10": [-0.11, 1.14, 0.7, 2.8, 4.3], "optB88-vdW": [-0.14, 1.2, 0.0, 2.2, 3.8], "RPBE": [0.18, 1.41, -2.2, 0.4, 2.2], "bonds_at_the_saddle": "C–C 1.86 Å", "log10_prefactor": 12.8}, {"step": "CN* + H* → HCN*", "times": "2", "rev-vdW-DF2": [0.03, 1.0, 2.5, 4.3, 5.7], "r²SCAN+rVV10": [0.03, 1.07, 1.7, 3.7, 5.1], "optB88-vdW": [0.02, 1.03, 2.2, 4.1, 5.4], "RPBE": [0.11, 0.99, 2.5, 4.4, 5.7], "bonds_at_the_saddle": "C–H 1.41 Å", "log10_prefactor": 13.1}, {"step": "HCN* → HCN(g)", "times": "4", "rev-vdW-DF2": [2.29, 2.29, -6.8, -2.6, 0.3], "r²SCAN+rVV10": [2.67, 2.67, -10.8, -5.9, -2.5], "optB88-vdW": [2.17, 2.17, -5.5, -1.6, 1.2], "RPBE": [1.47, 1.47, 1.9, 4.6, 6.4], "log10_prefactor": 17.5}, {"step": "C2* → 2 C*", "times": "1.296", "rev-vdW-DF2": [-0.5, 1.18, 0.6, 2.8, 4.3], "r²SCAN+rVV10": [-0.77, 1.17, 0.7, 2.9, 4.3], "optB88-vdW": [-0.38, -0.5, 1.8, 3.5], "RPBE": [-0.2, 1.53, -3.1, -0.4, 1.6], "bonds_at_the_saddle": "C–C 2.00 Å", "log10_prefactor": 13.1}, {"step": "C* + H* → CH*", "times": "35/9", "rev-vdW-DF2": [0.14, 1.04, 2.1, 4.0, 5.4], "r²SCAN+rVV10": [0.25, 1.1, 1.4, 3.5, 4.9], "optB88-vdW": [0.1, 1.05, 2.0, 3.9, 5.3], "RPBE": [-0.11, 1.03, 2.2, 4.1, 5.5], "bonds_at_the_saddle": "C–H 1.53 Å", "log10_prefactor": 13.2}, {"step": "CH* + H* → CH2*", "times": "35/9", "rev-vdW-DF2": [0.65, 0.69, 5.7, 7.0, 8.0], "r²SCAN+rVV10": [0.65, 0.7, 5.6, 6.9, 7.9], "optB88-vdW": [0.65, 0.71, 5.5, 6.9, 7.9], "RPBE": [0.62, 0.68, 5.8, 7.1, 8.1], "bonds_at_the_saddle": "C–H 1.50 Å", "log10_prefactor": 13.1}, {"step": "CH2* + H* → CH3*", "times": "35/9", "rev-vdW-DF2": [0.11, 0.5, 6.8, 7.8, 8.6], "r²SCAN+rVV10": [0.19, 0.62, 5.5, 6.8, 7.7], "optB88-vdW": [0.01, 0.44, 7.4, 8.3, 9.0], "RPBE": [0.02, 7.3, 8.2, 8.9], "bonds_at_the_saddle": "C–H 1.72 Å", "log10_prefactor": 12.2}, {"step": "Al* + CH3* → Al(CH3)*", "times": "35/9", "rev-vdW-DF2": [-0.53, 0.76, 5.1, 6.6, 7.6], "r²SCAN+rVV10": [-0.5, 0.88, 3.8, 5.5, 6.6], "optB88-vdW": [-0.64, 0.72, 5.5, 6.9, 7.8], "RPBE": [-0.96, 0.7, 5.8, 7.1, 8.0], "bonds_at_the_saddle": "Al–C 2.38 Å", "log10_prefactor": 13.2}, {"step": "2 H* → H2*, with no saddle by assumption", "times": "49/6", "note": "Many starts of H2* fell apart as they relaxed on the learned potential PET-MAD, so the simulation lets it split and rejoin with no saddle, beside any path that has one. DFT didn't test that.", "reaction_energy_eV": {"rev-vdW-DF2": 1.43, "r²SCAN+rVV10": 1.67, "optB88-vdW": 1.3, "RPBE": 1.2}}, {"step": "H2* → H2(g)", "times": "49/6", "rev-vdW-DF2": [0.04, 0.04, 11.6, 11.5, 11.4], "r²SCAN+rVV10": [0.04, 0.04, 11.7, 11.6, 11.5], "optB88-vdW": [0.05, 0.05, 11.5, 11.4, 11.3], "RPBE": [0.0, 0.0, 12.1, 11.9, 11.8], "log10_prefactor": 11.9}, {"step": "Co* → Co(s)", "note": "r²SCAN+rVV10's energy is left out, since the adatom's borrowed change with spin wouldn't cancel against the solid's own. That functional's simulation still uses it.", "reaction_energy_eV": {"rev-vdW-DF2": -0.96, "optB88-vdW": -0.91, "RPBE": -0.7}}, {"step": "Co(s) + Al* → CoAl(s)", "reaction_energy_eV": {"rev-vdW-DF2": -0.65, "r²SCAN+rVV10": -0.53, "optB88-vdW": -0.62, "RPBE": -0.77}}]}, {"dose": "AlH(CH3)2", "sum": "AlH(CH3)2(g) + 35/9 Al(CH3)* + 2.704 CCC* → 44/9 Al* + 14/3 CH3CCH(g)", "steps": [{"step": "AlH(CH3)2(g) → AlH(CH3)2*", "rev-vdW-DF2": [-2.56, 0.0, 3.7, 4.8, 4.9], "r²SCAN+rVV10": [-2.85, 0.0, 2.7, 4.1, 4.8], "optB88-vdW": [-2.49, 0.0, 3.6, 4.7, 4.9], "RPBE": [-1.82, 0.0, 4.6, 5.0, 4.9]}, {"step": "AlH(CH3)2* → AlH(CH3)* + CH3*", "note": "Its lowest proposed path had no saddle. Any further barrier is the height of a pose on that path over the lowest one.", "rev-vdW-DF2": [-0.62, 0.0, 13.0, 13.1, 13.0], "r²SCAN+rVV10": [-0.85, 0.0, 13.0, 13.1, 13.1], "optB88-vdW": [-0.47, 0.0, 12.2, 12.2, 12.2], "RPBE": [-0.44, 0.06, 11.5, 11.6, 11.7], "log10_prefactor": 13.1}, {"step": "AlH(CH3)* → Al(CH3)* + H*", "rev-vdW-DF2": [-0.12, 0.02, 13.0, 13.1, 13.1], "r²SCAN+rVV10": [-0.09, 0.04, 13.0, 13.1, 13.1], "optB88-vdW": [-0.1, 0.03, 13.0, 13.1, 13.1], "RPBE": [-0.11, 0.03, 13.0, 13.1, 13.1], "bonds_at_the_saddle": "Al–H 2.30 Å", "log10_prefactor": 13.3}, {"step": "Al(CH3)* → Al* + CH3*", "times": "44/9", "rev-vdW-DF2": [0.53, 1.29, -1.5, 0.8, 2.4], "r²SCAN+rVV10": [0.5, 1.38, -2.5, 0.0, 1.7], "optB88-vdW": [0.64, -2.4, 0.1, 1.8], "RPBE": [0.96, 1.66, -5.5, -2.5, -0.4], "bonds_at_the_saddle": "Al–C 2.38 Å", "log10_prefactor": 12.1}, {"step": "CH3* → CH2* + H*", "times": "53/9", "rev-vdW-DF2": [-0.11, 0.39, 9.9, 10.5, 10.9], "r²SCAN+rVV10": [-0.19, 0.43, 9.5, 10.2, 10.6], "optB88-vdW": [-0.01, 0.43, 9.4, 10.1, 10.6], "RPBE": [-0.02, 0.44, 9.4, 10.1, 10.5], "bonds_at_the_saddle": "C–H 1.72 Å", "log10_prefactor": 13.9}, {"step": "CH2* → CH* + H*", "times": "53/9", "rev-vdW-DF2": [-0.65, 0.05, 12.9, 12.9, 12.9], "r²SCAN+rVV10": [-0.65, 0.06, 12.8, 12.8, 12.9], "optB88-vdW": [-0.65, 0.06, 12.7, 12.8, 12.8], "RPBE": [-0.62, 0.06, 12.8, 12.8, 12.9], "bonds_at_the_saddle": "C–H 1.50 Å", "log10_prefactor": 13.3}, {"step": "2 CH* → C2H2*", "times": "1.963", "rev-vdW-DF2": [-0.31, 1.3, -1.4, 1.1, 2.8], "r²SCAN+rVV10": [-0.37, 1.34, -1.8, 0.7, 2.5], "optB88-vdW": [-0.34, 1.24, -0.7, 1.6, 3.3], "RPBE": [-0.26, -2.1, 0.5, 2.3], "bonds_at_the_saddle": "C–C 2.11 Å", "log10_prefactor": 12.5}, {"step": "C2H2* → CHC* + H*", "times": "1.963", "rev-vdW-DF2": [0.25, 1.17, 2.9, 4.8, 6.2], "r²SCAN+rVV10": [0.3, 1.26, 1.9, 4.0, 5.5], "optB88-vdW": [0.25, 1.21, 2.4, 4.5, 5.9], "RPBE": [0.32, 1.18, 2.8, 4.7, 6.2], "bonds_at_the_saddle": "C–H 1.58 Å", "log10_prefactor": 15.1}, {"step": "CHC* → C2* + H*", "times": "1.963", "rev-vdW-DF2": [0.28, 1.3, 0.7, 2.9, 4.5], "r²SCAN+rVV10": [0.32, 1.34, 0.3, 2.6, 4.2], "optB88-vdW": [0.27, 1.33, 0.4, 2.6, 4.2], "RPBE": [0.35, 1.34, 0.2, 2.5, 4.1], "bonds_at_the_saddle": "C–H 1.62 Å", "log10_prefactor": 14.3}, {"step": "CCC* + H* → CHCC*", "times": "2.704", "rev-vdW-DF2": [0.13, 0.81, 4.2, 5.8, 6.8], "r²SCAN+rVV10": [0.19, 0.9, 3.3, 5.0, 6.2], "optB88-vdW": [0.05, 0.8, 4.3, 5.9, 6.9], "RPBE": [0.15, 0.84, 4.0, 5.5, 6.6], "bonds_at_the_saddle": "C–H 1.68 Å", "log10_prefactor": 12.9}, {"step": "C2* + CH* → CHCC*", "times": "1.963", "rev-vdW-DF2": [0.06, 0.84, 3.8, 5.3, 6.4], "r²SCAN+rVV10": [0.04, 0.82, 3.9, 5.4, 6.5], "optB88-vdW": [0.09, 0.9, 3.1, 4.7, 5.9], "RPBE": [0.08, 0.76, 4.6, 6.0, 7.0], "bonds_at_the_saddle": "C–C 1.98 Å", "log10_prefactor": 12.7}, {"step": "CHCC* + H* → CH2CC*", "times": "14/3", "rev-vdW-DF2": [-0.03, 0.8, 4.1, 5.7, 6.7], "r²SCAN+rVV10": [0.09, 0.86, 3.5, 5.1, 6.3], "optB88-vdW": [-0.1, 0.85, 3.6, 5.2, 6.3], "RPBE": [-0.39, 0.74, 4.8, 6.2, 7.2], "bonds_at_the_saddle": "C–H 1.62 Å", "log10_prefactor": 12.7}, {"step": "CH2CC* + H* → CH3CC*", "times": "14/3", "rev-vdW-DF2": [-0.12, 0.87, 3.2, 4.8, 5.9], "r²SCAN+rVV10": [-0.1, 0.9, 2.9, 4.5, 5.7], "optB88-vdW": [-0.16, 0.89, 3.1, 4.7, 5.8], "RPBE": [-0.19, 0.97, 2.2, 4.0, 5.2], "bonds_at_the_saddle": "C–H 1.59 Å", "log10_prefactor": 12.5}, {"step": "CH3CC* + H* → CH3CCH*", "times": "14/3", "rev-vdW-DF2": [-0.12, 0.87, 3.9, 5.5, 6.7], "r²SCAN+rVV10": [-0.15, 0.93, 3.2, 5.0, 6.2], "optB88-vdW": [-0.15, 0.88, 3.7, 5.4, 6.5], "RPBE": [-0.07, 0.88, 3.8, 5.5, 6.6], "bonds_at_the_saddle": "C–H 1.55 Å", "log10_prefactor": 13.2}, {"step": "CH3CCH* → CH3CCH(g)", "times": "14/3", "rev-vdW-DF2": [2.92, 2.92, -12.9, -7.6, -4.0], "r²SCAN+rVV10": [3.32, 3.32, -17.2, -11.2, -7.0], "optB88-vdW": [2.78, 2.78, -11.5, -6.4, -2.9], "RPBE": [1.99, 1.99, -3.0, 0.5, 3.0], "log10_prefactor": 18.0}]}]}, "competing_reactions": {"fastest_steps_of_each_reactant_and_ligand": {"Co(iPr-dad)2*": [{"step": "Co(iPr-dad)2* → Co(CH3CH(CH3)NCHCHNC(CH3)CH3)(iPr-dad)* + H*", "values": "as above"}, {"step": "Co(iPr-dad)2* → Co(iPr-dad)* + iPr-dad*", "note": "Its top is the highest of several saddles.", "rev-vdW-DF2": [-2.15, 0.95, 5.3, 6.9, 8.1], "r²SCAN+rVV10": [-2.1, 0.7, 3.2, 4.9], "optB88-vdW": [-1.92, 0.84, 6.4, 7.8, 8.9], "RPBE": [-2.43, 0.0, 13.0, 13.1, 13.1], "bonds_at_the_saddle": "Co–N 2.71 Å", "log10_prefactor": 15.3}, {"step": "Co(iPr-dad)2* → Co(iPr-dad)2(g)", "rev-vdW-DF2": [2.33, 2.33, -1.5, 2.8, 5.8], "r²SCAN+rVV10": [2.47, 2.47, -3.0, 1.5, 4.7], "optB88-vdW": [2.32, 2.32, -1.3, 2.9, 5.9], "RPBE": [-1.42, 0.0, 13.0, 13.1, 13.1], "log10_prefactor": 23.3}], "AlH(CH3)2*": [{"step": "AlH(CH3)2* → Al(CH3)2* + H*", "rev-vdW-DF2": [-0.03, 0.03, 13.0, 13.1, 13.1], "r²SCAN+rVV10": [0.01, 0.04, 13.0, 13.1, 13.1], "optB88-vdW": [-0.01, 0.04, 13.0, 13.1, 13.1], "RPBE": [-0.04, 0.02, 13.0, 13.1, 13.1], "bonds_at_the_saddle": "Al–H 2.33 Å", "log10_prefactor": 13.3}, {"step": "AlH(CH3)2* → AlH(CH3)* + CH3*", "values": "as above"}, {"step": "AlH(CH3)2* → AlH(CH3)2(g)", "rev-vdW-DF2": [2.56, 2.56, -9.7, -5.1, -1.9], "r²SCAN+rVV10": [2.85, 2.85, -12.9, -7.7, -4.2], "optB88-vdW": [2.49, 2.49, -9.0, -4.5, -1.4], "RPBE": [1.82, 1.82, -1.8, 1.4, 3.6], "log10_prefactor": 17.3}], "iPr-dad*": [{"step": "iPr-dad* → 2 CH3CH(CH3)NCH*", "rev-vdW-DF2": [-0.56, 0.33, 9.9, 10.5, 10.9], "r²SCAN+rVV10": [-0.73, 0.28, 10.5, 11.0, 11.4], "optB88-vdW": [-0.53, 0.36, 9.6, 10.2, 10.7], "RPBE": [-0.71, 0.34, 9.8, 10.4, 10.9], "bonds_at_the_saddle": "C–C 1.79 Å", "log10_prefactor": 13.4}, {"step": "iPr-dad* → CH3CH(CH3)NCHCHNC(CH3)CH3* + H*", "rev-vdW-DF2": [-0.17, 0.62, 7.2, 8.1, 8.8], "r²SCAN+rVV10": [-0.23, 0.59, 7.5, 8.4, 9.0], "optB88-vdW": [-0.04, 0.75, 5.8, 7.0, 7.9], "RPBE": [0.03, 0.81, 5.2, 6.5, 7.4], "bonds_at_the_saddle": "C–H 1.42 Å", "log10_prefactor": 13.6}, {"step": "iPr-dad* → iPr-dad(g)", "rev-vdW-DF2": [3.23, 3.23, -14.1, -8.1, -4.0], "r²SCAN+rVV10": [3.58, 3.58, -17.8, -11.2, -6.6], "optB88-vdW": [3.19, 3.19, -13.6, -7.8, -3.7], "RPBE": [0.92, 0.92, 10.6, 12.2, 13.1], "log10_prefactor": 20.3}], "CH3*": [{"step": "CH3* → CH2* + H*", "values": "as above"}, {"step": "CH3* → CH3(g)", "rev-vdW-DF2": [2.3, 2.3, -7.2, -3.0, -0.2], "r²SCAN+rVV10": [2.32, 2.32, -7.3, -3.2, -0.3], "optB88-vdW": [2.18, 2.18, -5.8, -1.9, 0.8], "RPBE": [1.69, 1.69, -0.7, 2.3, 4.4], "log10_prefactor": 17.2}]}, "the_precursor_alone": {"about": "One dose and purge of the precursor on the clean face at 400 °C, in rev-vdW-DF2's simulation.", "gases_given_off_less_taken_up_per_nm2": {"H2(g)": 12, "HCN(g)": 1.4, "Co(iPr-dad)2(g)": -0.78}, "left_on_each_nm2": {"CCC*": 3.0, "CN*": 1.7, "Co*": 0.24, "C*": 0.11, "C2*": 0.071}, "one_of_its_routes": "Co(iPr-dad)2(g) → Co(s) + 2 HCN(g) + 4 CCC* + 15 H2(g) + 2 CN*", "steps": [{"step": "Co(iPr-dad)2(g) → Co(iPr-dad)2*", "values": "as above"}, {"step": "Co(iPr-dad)2* → Co(CH3CH(CH3)NCHCHNC(CH3)CH3)(iPr-dad)* + H*", "values": "as above"}, {"step": "Co(CH3CH(CH3)NCHCHNC(CH3)CH3)(iPr-dad)* → Co(iPr-dad)* + CH3CH(CH3)NCHCHNC(CH3)CH3*", "values": "as above"}, {"step": "Co(iPr-dad)* → Co(CH3CH(CH3)NCHCHNC(CH3)CH3)* + H*", "values": "as above"}, {"step": "Co(CH3CH(CH3)NCHCHNC(CH3)CH3)* → Co* + CH3CH(CH3)NCHCHNC(CH3)CH3*", "values": "as above"}, {"step": "CH3CH(CH3)NCHCHNC(CH3)CH3* → CH3CH(CH3)NCHCHNC(CH2)CH3* + H*", "times": "2", "values": "as above"}, {"step": "CH3CH(CH3)NCHCHNC(CH2)CH3* → CH3CH(CH3)NCHCHNC(CH)CH3* + H*", "times": "2", "values": "as above"}, {"step": "CH3CH(CH3)NCHCHNC(CH)CH3* → CH3CH(CH3)NCCHNC(CH)CH3* + H*", "times": "2", "values": "as above"}, {"step": "CH3CH(CH3)NCCHNC(CH)CH3* → CH3CH(CH3)NCCHNC(C)CH3* + H*", "times": "2", "values": "as above"}, {"step": "CH3CH(CH3)NCCHNC(C)CH3* → CH3CH(CH3)NCCHN* + CH3CC*", "times": "2", "values": "as above"}, {"step": "CH3CH(CH3)NCCHN* → CH3C(CH3)NCCHN* + H*", "times": "2", "values": "as above"}, {"step": "CH3C(CH3)NCCHN* → CH3C(CH2)NCCHN* + H*", "times": "2", "values": "as above"}, {"step": "CH3C(CH2)NCCHN* → CH3C(CH)NCCHN* + H*", "times": "2", "values": "as above"}, {"step": "CH3C(CH)NCCHN* → CH3C(C)NCCHN* + H*", "times": "2", "values": "as above"}, {"step": "CH3C(C)NCCHN* → CH3C(C)NC* + HCN*", "times": "2", "values": "as above"}, {"step": "CH3C(C)NC* → CH3CC* + CN*", "times": "2", "values": "as above"}, {"step": "CH3CC* → CH2CC* + H*", "times": "4", "values": "as above"}, {"step": "CH2CC* → CHCC* + H*", "times": "4", "values": "as above"}, {"step": "CHCC* → CCC* + H*", "times": "4", "values": "as above"}, {"step": "HCN* → HCN(g)", "times": "2", "values": "as above"}, {"step": "2 H* → H2*, with no saddle by assumption", "times": "15", "values": "as above"}, {"step": "H2* → H2(g)", "times": "15", "values": "as above"}, {"step": "Co* → Co(s)", "values": "as above"}]}, "by_thermodynamics": {"about": "Each reactant's most favourable overall reaction by itself or with the film, whatever its rate, among the calculated solids and this network's gases, by rev-vdW-DF2's free energy at 300 °C.", "Co(iPr-dad)2": {"reaction": "4 CoAl(s) + Co(iPr-dad)2(g) → 4 AlN(s) + 5 Co(s) + 8 C(s) + 8 CH4(g)", "electronic energy, and free energy at 200, 300 and 400 °C with each gas at 1 bar, in eV": {"rev-vdW-DF2": [-12.35, -17.13, -17.98, -18.8], "r²SCAN+rVV10": [-13.73, -18.5, -19.35, -20.18], "optB88-vdW": [-13.22, -18.0, -18.84, -19.67], "RPBE": [-11.36, -16.14, -16.98, -17.81]}, "agreement": "The functionals agree on the sign at 300 °C, where they differ by up to 2.37 eV, or 13% of its mean size."}, "AlH(CH3)2": {"reaction": "4/9 CoAl(s) + AlH(CH3)2(g) → 2/9 Co2Al5(s) + 1/12 Al4C3(s) + 7/4 CH4(g)", "electronic energy, and free energy at 200, 300 and 400 °C with each gas at 1 bar, in eV": {"rev-vdW-DF2": [-1.83, -1.82, -1.85, -1.86], "r²SCAN+rVV10": [-1.96, -1.96, -1.98, -2.0], "optB88-vdW": [-1.71, -1.71, -1.73, -1.74], "RPBE": [-1.72, -1.72, -1.74, -1.76]}, "agreement": "The functionals agree on the sign at 300 °C, where they differ by up to 0.25 eV, or 14% of its mean size."}}, "decomposition_in_the_gas": {"method": "Single points in Gaussian bases in our DFT code, on PBE0-D3(BJ) structures, for the single steps that a search with the learned potential OrbMol-v2 found likeliest. Saddles have transition-state theory's rates, and bonds that break without one a ceiling, from rejoining at every collision. The rates are for 10 Pa of the vapour in 100 Pa of N2, and are forward ones alone, so less is lost where the products rejoin. Surfaces, chains and routes of several steps aren't counted, and can be far faster. Against 5 measured rates of silanes' and aluminium alkyls' eliminations at high pressure, the rates were off by a mean factor of 18.1 in ωB97M-V, 19.8 in PBE0-D3(BJ) and 86.0 in r²SCAN-D4. As free-energy barriers, in ωB97M-V, 8 differences between them of over 0.2 eV (0.68 on average) were 29% off, and 100% had the right sign. So ωB97M-V missed our pass mark (tenfold, with differences under 50% off and 85% right in sign). No transition metal's rate was checked, nor the slowing at low pressure. These rates aren't in the simulation.", "Co(iPr-dad)2": {"fastest_at_400_°C": "Co(iPr-dad)2 → Co(CH3CH(CH3)NCHCHNCHCH3)(iPr-dad) + CH3", "doubts": ["The total lacks Co(iPr-dad)2 → Co(CH3CH(CH3)NCHCHNH)(iPr-dad) + CH3CHCH2, which has no rate but may be faster."], "log10 of a ceiling on the calculated channels' forward rate per second at 200, 300 and 400 °C": {"ωB97M-V": [-4.6, -0.4, 2.6], "PBE0-D3(BJ)": [-3.8, 0.3, 3.2], "r²SCAN-D4": [-2.3, 1.6, 4.3], "ωB97M(2)": [-4.8, -0.5, 2.5]}}, "AlH(CH3)2": {"fastest_at_400_°C": "AlH(CH3)2 → AlH(CH3) + CH3", "log10 of a ceiling on the calculated channels' forward rate per second at 200, 300 and 400 °C": {"ωB97M-V": [-20.9, -14.0, -9.5], "PBE0-D3(BJ)": [-19.9, -12.5, -7.8], "r²SCAN-D4": [-18.8, -11.5, -6.9], "ωB97M(2)": [-21.1, -13.9, -9.3], "CCSD(T)": [-20.2, -13.2, -8.7]}, "notes_on_the_results": {"doubts": ["The splitting of Al2H2(CH3)4 or Al3H3(CH3)6 isn't counted as decomposition. In ωB97M-V, under 0.1% of the formula units in 10 Pa are single AlH(CH3)2 at 100 °C, and 99.9% at 400 °C. The total lacks their reactions with each other, and the oligomers' own channels."]}}}}, "simulated_growth": {"about": "Simulated every 25 °C. Growth is the metal's atoms a nm² in the last cycle, and counts from 0.15. It's unlimited, as in chemical vapour deposition, if it's over 30 or if a dose of the precursor by itself still deposits over a quarter as much after 200 to 1,900 s of it, on the shared steps, which lack any traps or routes that this cycle's add. That deposit may then still be changing, by tenfold or more. What one reactant deposits otherwise is named at about that share, and etching is a net loss of the metal. Such rates assume an endless supply of gas. Self-limited growth needn't be saturated, since the cycle may clear the residues that stop a reactant by itself. A window is where growth is self-limited, the metal's share of the deposit is within 9 at.% of the film's, the precursor doesn't go on depositing with its residues, and no foreign solid is named. One is named only if it's favoured at the end of every dose (in unlimited growth, of the precursor's), among the elements and the incomplete set of compounds, nearly all binary, that were calculated. The face also has to hold over one atom a nm² of each of its foreign elements, even if only in whole ligands, so a solid may be favoured within a window too. Of several, the one that gains most for each of its atoms is named, though another may be more stable. All four functionals put every checked deposition from a halide, a carbonyl or RuO4 too far uphill, by about half of its enthalpy's mean size, so a lack of growth, or etching, may be false even where they agree.", "doubt": "The precursor's carbon has no sink in the model's main runs, so any that stays shuts the face, and limits the growth by assumption. A lack of deposition by the precursor alone, or a window's upper end, is therefore no sign that it's stable. In the other limit, if its carbon can also become graphite with no barrier, which may be too easy, the precursor alone first goes on depositing at 475 °C in rev-vdW-DF2. Only bare C atoms and chains become graphite, so any other fragments can jam the face, and delay that by over 100 K.", "rev-vdW-DF2": {"outcomes": {"50 to 150 °C": "no growth of CoAl, with solid C favoured", "175 °C": "no growth of CoAl, with solid C favoured; the co-reactant by itself, from the clean face, goes on depositing its own metal", "200 to 325 °C": "the cycles deposit an excess of the co-reactant's metal, with solid C favoured; the co-reactant by itself, from the clean face, goes on depositing its own metal", "350 °C": "no growth of CoAl, with solid C favoured; the co-reactant by itself, from the clean face, goes on depositing its own metal", "375 to 650 °C": "no growth of CoAl, with solid C favoured"}, "°C": [100, 150, 200, 250, 300, 350, 400], "Co in a cycle": [0, 0, 0, 0, 0, 0, 0], "Al in a cycle": [0, 0.14, 2.7, 47, 520, 0, 0], "Co from the precursor alone, with no sink for its carbon": [0, 0, 0, 0, 0, 0, 0], "Co from the precursor alone, if its residues can form solids, and its carbon graphite, with no barrier": [0, 0, 0, 0, 0, 0.011, 0.046], "atoms from AlH(CH3)2 alone, in one dose after a long exposure of the clean face": [0, 0.098, 2.7, 47, 520, 3800, 0.029], "still_changing_in_the_last_cycle": "150 and 625 to 650 °C", "C left in broken ligands by its first dose": [16, 15], "at_400_°C_where_the_cycles_give_no_growth": {"left_on_each_nm2": {"Al*": 14, "Al(CH3)*": 8.8, "CCC*": 5.5}}}, "r²SCAN+rVV10": {"outcomes": {"50 to 175 °C": "no growth of CoAl, with solid C favoured", "200 °C": "no growth of CoAl, with solid C favoured; the co-reactant by itself, from the clean face, goes on depositing its own metal", "225 to 475 °C": "the cycles deposit an excess of the co-reactant's metal, with solid C favoured; the co-reactant by itself, from the clean face, goes on depositing its own metal", "500 to 650 °C": "no growth of CoAl, with solid C favoured"}, "°C": [100, 150, 200, 250, 300, 350, 400], "Co in a cycle": [0, 0, 0, 0, 0, 0, 0], "Al in a cycle": [0, 0.0075, 0.29, 5.3, 70, 600, 3900], "Co from the precursor alone, with no sink for its carbon": [0, 0.0096, 0, 0, 0, 0, 0], "Co from the precursor alone, if its residues can form solids, and its carbon graphite, with no barrier": [0, 0.012, 0, 0, 0, 0, 0], "atoms from AlH(CH3)2 alone, in one dose after a long exposure of the clean face": [0, 0, 0.28, 5.2, 70, 600, 3900], "C left in broken ligands by its first dose": [15, 15, 12], "at_200_°C_where_the_cycles_give_no_growth": {"left_on_each_nm2": {"Al*": 14, "Al(CH3)*": 7.2, "CCC*": 5.2, "H*": 4.5}}}, "optB88-vdW": {"outcomes": {"50 to 175 °C": "no growth of CoAl, with solid C favoured", "200 °C": "no growth of CoAl, with solid C favoured; the co-reactant by itself, from the clean face, goes on depositing its own metal", "225 to 300 °C": "the cycles deposit an excess of the co-reactant's metal, with solid C favoured; the co-reactant by itself, from the clean face, goes on depositing its own metal", "325 °C": "no growth of CoAl, with solid C favoured; the co-reactant by itself, from the clean face, goes on depositing its own metal", "350 to 650 °C": "no growth of CoAl, with solid C favoured"}, "°C": [100, 150, 200, 250, 300, 350, 400], "Co in a cycle": [0, 0, 0, 0, 0, 0, 0], "Al in a cycle": [0, 0, 0.43, 8.3, 110, 0, 0], "Co from the precursor alone, with no sink for its carbon": [0, 0, 0, 0, 0, 0, 0], "Co from the precursor alone, if its residues can form solids, and its carbon graphite, with no barrier": [0, 0, 0, 0, 0, 0.025, 0.12], "atoms from AlH(CH3)2 alone, in one dose after a long exposure of the clean face": [0, 0, 0.42, 8.3, 110, 0, 0], "still_changing_in_the_last_cycle": "175 and 600 to 650 °C", "C left in broken ligands by its first dose": [15, 16, 16], "at_400_°C_where_the_cycles_give_no_growth": {"left_on_each_nm2": {"Al*": 14, "Al(CH3)*": 8.8, "CCC*": 5.4}}}, "RPBE": {"outcomes": {"50 to 650 °C": "no growth of CoAl, with solid C favoured"}, "°C": [100, 150, 200, 250, 300, 350, 400], "Co in a cycle": [0, 0, 0, 0, 0, 0, 0], "Al in a cycle": [0, 0, 0, 0, 0, 0, 0], "Co from the precursor alone, with no sink for its carbon": [0, 0, 0, 0, 0, 0, 0], "Co from the precursor alone, if its residues can form solids, and its carbon graphite, with no barrier": [0, 0, 0, 0, 0, 0, 0], "C left in broken ligands by its first dose": [0, 0, 0, 0, 0, 0, 0], "at_400_°C_where_the_cycles_give_no_growth": {"left_on_each_nm2": {"Al(CH3)*": 7.0, "Al*": 6.0, "CCC*": 5.4}, "most_limiting_step": "None was confirmed. Making Al(CH3)* → Al* + CH3* ten times faster both ways raises the growth a few cycles later from 3.1e-08 to 1.5e-07, the most of 1 tried that pile up no residue, but that gain fades. Over the last 20 of 200 more cycles the mean growth is 1.7e-08 with that haste, and 1.1e-08 without. No other step was followed so long."}}, "rev-vdW-DF2, if every adsorbate crowds every other": {"50 to 275 °C": "no growth of CoAl, with solid C favoured", "300 to 325 °C": "no growth of CoAl, with solid C favoured; the co-reactant by itself, from the clean face, goes on depositing its own metal", "350 to 650 °C": "the cycles deposit an excess of the co-reactant's metal, with solid C favoured; the co-reactant by itself, from the clean face, goes on depositing its own metal"}}, "one_simulated_cycle": {"about": "Cycle 100 of rev-vdW-DF2's simulation at 400 °C, on each nm². Only the largest amounts are given.", "doses": [{"dose": "Co(iPr-dad)2", "gases_given_off_less_taken_up": {}, "left_after_its_purge": {"Al*": 14, "Al(CH3)*": 8.8, "CCC*": 5.5}, "change_in_solids": {}}, {"dose": "AlH(CH3)2", "gases_given_off_less_taken_up": {}, "left_after_its_purge": {"Al*": 14, "Al(CH3)*": 8.8, "CCC*": 5.5}, "change_in_solids": {}}]}, "simulated_window_up_to_400_°C": {"rev-vdW-DF2": "none", "r²SCAN+rVV10": "none", "optB88-vdW": "none", "RPBE": "none", "agreement": "No functional has one.", "rev-vdW-DF2, if every adsorbate crowds every other": "none"}}